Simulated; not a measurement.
{"formula": "LaCuNb2O7Cl", "space_group": "P4/mmm", "property": "Bader charges", "method": {"name": "r²SCAN+U (U = 3 eV on Cu), with Bader's analysis of the density", "program": "our DFT code", "known_error": "In our tests on over 100 crystals, our DFT code's and VASP's mean charges of an element differed by 0.01 e in the median, and by about 0.3 e at most, in perchlorates, where our DFT code's match a calculation with all the electrons."}, "notes": ["Sites are numbered by element in the order of the structure's list, and are given only where an element's atoms differ by 0.05 e or more.", "A Bader charge is not an oxidation state: in a salt it's usually smaller, and in an alloy it also counts how the atoms share the space.", "Our own script averages the atoms' charges, and gives any maximum of the density on a bond between two like atoms of a non-metal or metalloid to those atoms.", "The remaining notes are on the crystal's structure and ground state.", "A real form can lie above another if it is made at high pressure or temperature. DFT can also misrank two forms, as r²SCAN puts rutile above anatase, and hcp Co above bcc.", "In our tests on ten oxides and oxychlorides of divalent Cu, the gap in r²SCAN with a U missed measured ones by 0.4 eV on average, and was from 1.0 too narrow to 0.4 too wide.", "r²SCAN+U can choose the wrong magnetic order, or give one to a crystal that really has none."], "caution": "The crystal's structure or ground state is in some doubt; see the notes after the results.", "values": {"mean_charges_e": {"La": 2.2, "Cu": 1.24, "Nb": 2.88, "O": -1.22, "Cl": -0.63}, "charges_of_unlike_sites_e": {"O1": -1.37, "O2": -1.05, "O3": -1.27}, "mean_basin_volumes_Å3": {"La": 17.0, "Cu": 11.2, "Nb": 9.3, "O": 14.1, "Cl": 29.9}}, "structure": {"cell": {"a": 3.864, "c": 11.786}, "sites": [["La", "1a", 0, 0, 0], ["Cu", "1d", 0.5, 0.5, 0.5], ["Nb", "2h", 0.5, 0.5, 0.1934], ["O", "1c", 0.5, 0.5, 0], ["O", "2h", 0.5, 0.5, 0.3441], ["O", "4i", 0, 0.5, 0.1558], ["Cl", "1b", 0, 0, 0.5]], "relaxed_in": "r²SCAN+U (U = 3 eV on Cu)", "starting_structure": "a calculated one from the Materials Project"}, "ground_state": {"method": "r²SCAN+U", "program": "our DFT code", "energy_above_hull_meV_per_atom": 46, "magnetic_order": "antiferromagnetic"}, "notes_on_the_results": {"notes": ["The remaining notes are on the crystal's structure and ground state.", "Another structure of this formula, one from the Materials Project in space group Pbam, lies 15 meV per atom below the crystal."]}, "run_times": {"this_property": ["Our DFT code, r²SCAN+U single point with Bader charges (24 atoms, 128 k-points, spin-polarised): 33 s on 16 vCPUs (AMD EPYC)."]}}